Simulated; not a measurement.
{"formula": "MgAl2Si6O16", "space_group": "P1", "property": "Bader charges", "method": {"name": "r²SCAN, with Bader's analysis of the density", "program": "our DFT code", "known_error": "In our tests on over 100 crystals, our DFT code's and VASP's mean charges of an element differed by 0.01 e in the median, and by about 0.3 e at most, in perchlorates, where our DFT code's match a calculation with all the electrons."}, "notes": ["A Bader charge is not an oxidation state: in a salt it's usually smaller, and in an alloy it also counts how the atoms share the space.", "Our own script averages the atoms' charges, and gives any maximum of the density on a bond between two like atoms of a non-metal or metalloid to those atoms.", "The remaining notes are on the crystal's structure and ground state.", "The gap in r²SCAN is typically 20 to 30% too narrow, by our tests."], "structure": {"cell": {"a": 5.103, "b": 8.197, "c": 8.265, "alpha": 88.02, "beta": 89.12, "gamma": 85.61}, "sites": [["Mg", "1a", -0.0093, -0.0064, 0.0057], ["Al", "1a", 0.0727, 0.0368, 0.6625], ["Al", "1a", 0.7637, 0.7348, 0.1913], ["Si", "1a", 0.1948, 0.4015, 0.5255], ["Si", "1a", 0.2683, 0.2539, 0.189], ["Si", "1a", 0.267, 0.8916, 0.3342], ["Si", "1a", 0.5765, 0.8895, 0.831], ["Si", "1a", 0.7009, 0.5427, 0.6767], ["Si", "1a", 0.765, 0.3877, 0.029], ["O", "1a", 0.0564, 0.8386, 0.2008], ["O", "1a", 0.1326, 0.2325, 0.6097], ["O", "1a", 0.1253, 0.9094, 0.5055], ["O", "1a", 0.2293, 0.3823, 0.3297], ["O", "1a", 0.2721, 0.9643, 0.8332], ["O", "1a", 0.343, 0.071, 0.2556], ["O", "1a", 0.4622, 0.464, 0.593], ["O", "1a", 0.4892, 0.3058, 0.0601], ["O", "1a", 0.5293, 0.7732, 0.3385], ["O", "1a", 0.6112, 0.7278, 0.7257], ["O", "1a", 0.6708, 0.8537, 0.0152], ["O", "1a", 0.7875, 0.4357, 0.8398], ["O", "1a", 0.7772, 0.0251, 0.7731], ["O", "1a", 0.8087, 0.5334, 0.1419], ["O", "1a", 0.9533, 0.5393, 0.5555], ["O", "1a", 0.9974, 0.2367, 0.0783]], "relaxed_in": "r²SCAN", "starting_structure": "a calculated one from the Alexandria database"}, "values": {"mean_charges_e": {"Mg": 1.77, "Al": 2.59, "Si": 3.36, "O": -1.69}, "mean_basin_volumes_Å3": {"Mg": 5.3, "Al": 3.6, "Si": 2.7, "O": 18.5}}, "ground_state": {"method": "r²SCAN", "program": "our DFT code", "energy_above_hull_meV_per_atom": 57, "magnetic_order": "none"}, "notes_on_the_results": {"notes": ["The basins leave out 6% of the cell, where the density is under 0.001 electrons per bohr³."]}, "run_times": {"this_property": ["Our DFT code, r²SCAN single point with Bader charges (25 atoms, 128 k-points): 34 s on 16 vCPUs (AMD EPYC)."]}}